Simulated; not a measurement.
{"formula": "C14H13F2N3O2S", "space_group": "P-1", "property": "refractive index and optical absorption", "method": {"name": "r²SCAN+rVV10 by independent particles, moved to HSE06's gap, without excitons, local fields, phonons or spin–orbit coupling", "program": "dft", "known_error": "In our tests on three crystals of molecules or rare-gas atoms the refractive index was 6 to 9% too high, partly because their relaxed cells are denser than the measured ones."}, "notes": ["Local fields, which are strong in a molecule or a molecular ion, would lower the index most along its bonds, and can halve the birefringence, though they hardly changed a carbonate's.", "The onsets rest on HSE06's gap, which is too narrow in such crystals, and leave out excitons, which lower a real edge and so take back much of that error, or reverse it. In our two tests, that gap lay 0.3 and 0.4 eV above the measured edge of absorption.", "Coordinates of k are in the reciprocal axes of the conventional cell.", "The remaining notes are on the crystal's structure and ground state.", "In a crystal of molecules, the gap in r²SCAN+rVV10 was typically 35 to 45% narrower than by G₀W₀ in our tests."], "values": {"refractive_index_at_long_wavelengths": 1.8, "electronic_permittivity": 3.24, "refractive_index_at_589_nm": 1.89, "refractive_index_at_589_nm_by_polarisation": {"at 23° from a": 1.68, "at 9° from c": 1.83, "at 25° from b": 2.13}, "birefringence_at_long_wavelengths": 0.319, "birefringence_at_589_nm": 0.454, "abbe_number": 7.6, "onset_of_direct_absorption_at_1_per_μm_eV": 2.9, "onset_above_band_gap_eV": 0.05, "onset_of_direct_absorption_at_10_per_μm_eV": 2.95, "direct_absorption_at_589_nm_per_μm": 0, "efficiency_of_an_ideal_solar_cell_0.5_μm_thick_by_direct_absorption_percent": 3.7}, "structure": {"cell": {"a": 7.52, "b": 8.979, "c": 10.077, "alpha": 95.86, "beta": 99.6, "gamma": 95.44}, "sites": [["C", "2i", 0.0176, 0.1845, 0.4431], ["C", "2i", 0.032, 0.6114, 0.3413], ["C", "2i", 0.1273, 0.4034, 0.607], ["C", "2i", 0.1417, 0.8337, 0.5046], ["C", "2i", 0.1511, 0.3024, 0.4988], ["C", "2i", 0.1649, 0.73, 0.3981], ["C", "2i", 0.1779, 0.7894, 0.9421], ["C", "2i", 0.2237, 0.7284, 0.0599], ["C", "2i", 0.2588, 0.2252, 0.8887], ["C", "2i", 0.2884, 0.0287, 0.0361], ["C", "2i", 0.3058, 0.8258, 0.1775], ["C", "2i", 0.3344, 0.9816, 0.1692], ["C", "2i", 0.364, 0.2905, 0.1347], ["C", "2i", 0.4783, 0.2349, 0.2534], ["H", "2i", 0.0366, 0.1072, 0.3581], ["H", "2i", 0.0544, 0.5321, 0.2592], ["H", "2i", 0.1121, 0.2321, 0.8763], ["H", "2i", 0.2321, 0.495, 0.6496], ["H", "2i", 0.2459, 0.9263, 0.5458], ["H", "2i", 0.2364, 0.3223, 0.1623], ["H", "2i", 0.2749, 0.316, 0.4579], ["H", "2i", 0.283, 0.147, 0.8053], ["H", "2i", 0.3278, 0.3363, 0.8838], ["H", "2i", 0.3833, 0.7723, 0.765], ["H", "2i", 0.4357, 0.3911, 0.1077], ["H", "2i", 0.4409, 0.0542, 0.367], ["H", "2i", 0.4856, 0.3142, 0.3442], ["O", "2i", 0.418, 0.5994, 0.2995], ["O", "2i", 0.4955, 0.8573, 0.4218], ["N", "2i", 0.2084, 0.9331, 0.929], ["N", "2i", 0.3293, 0.1759, 0.0177], ["N", "2i", 0.3959, 0.0892, 0.2764], ["S", "2i", 0.3658, 0.7476, 0.3305], ["F", "2i", 0.0947, 0.698, 0.8297], ["F", "2i", 0.1854, 0.5795, 0.0618]], "relaxed_in": "r²SCAN+rVV10", "starting_structure": "a measured one from the Crystallography Open Database"}, "ground_state": {"method": "r²SCAN+rVV10", "program": "dft", "energy_above_hull_meV_per_atom": 312, "magnetic_order": "none"}, "notes_on_the_results": {"notes": ["Every transition is moved up by 0.75 eV, which makes the least direct gap 2.90 eV, as in HSE06. The band gap in HSE06 is 2.85 eV, and without phonons nothing is absorbed between the two.", "The transition across r²SCAN+rVV10's least direct gap, at the zone-boundary point k = (0, 0.5, −0.5), is weak: its Kane energy 2|p|²/m is 0.36 eV, as a mean over polarisations. That is summed over the 2 transitions within about 0.03 eV of the lowest. The first transition at that point whose mean Kane energy is 1 eV or more lies 1.86 eV higher. But absorption is strong just above that gap, so the transition across the least direct gap doesn't describe the edge.", "Some polarisation reaches 1 per μm at 2.90 eV, and each has done so by 3.89 eV. But they don't all reach it at once until 4.35 eV.", "Up to 10 eV, the mean ε₂, smoothed by 0.1 eV, has 5 peaks, of which the lowest in energy and the most prominent are 2.9 at 3.1 eV, 1.0 at 4.0 eV, 2.7 at 4.9 eV and 5.2 at 6.3 eV.", "Sunlight (AM1.5G) offers 2.8 mA/cm² above the band gap of 2.85 eV, of which a film 500 nm thick on a mirror, with no reflection at its front, absorbs 1.6 by direct transitions. With only the radiative loss of a perfect absorber with that gap, a film's efficiency would be 3.7%."]}, "run_times": {"this_property": ["HSE06 single point with band energies (70 atoms, 18 k-points, bands at 7 k-points): 49 s on 32 vCPUs (Intel Xeon).", "r²SCAN+rVV10 single point with independent-particle optics (70 atoms, 30 k-points, 280 bands, k·p interpolation between the k-points): 87 s on 16 vCPUs (Intel Xeon).", "r²SCAN+rVV10 single point with independent-particle optics (70 atoms, 30 k-points, 1 k-point for the optics, 90 empty bands): 44 s on 16 vCPUs (Intel Xeon).", "Together these used 61 vCPU-minutes."]}}